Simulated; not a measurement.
{"formula": "Ga3AlO6", "space_group": "R-3", "property": "a calculation that gave no result", "of": {"calculation": "a search for hops in a learned potential", "settings": {"ion": "O", "by": "interstitial"}}, "method": {"name": "a search for hops in a learned potential, for the crystal as relaxed in r²SCAN", "program": "UPET 0.3.1, and the DFT code"}, "notes": ["The remaining notes are on the crystal's structure and ground state.", "The gap in r²SCAN is typically 20 to 30% too narrow, by our tests."], "structure": {"cell": {"a": 4.929, "c": 26.675}, "sites": [["Ga", "6c", 0, 0, 0.0737], ["Ga", "6c", 0, 0, 0.1784], ["Ga", "6c", 0, 0, 0.3213], ["Al", "6c", 0, 0, 0.4258], ["O", "18f", 0.001, 0.2994, 0.3759], ["O", "18f", 0.0109, 0.6955, 0.1246]], "relaxed_in": "r²SCAN", "starting_structure": "an ordered model of a disordered alloy, made by putting other elements into a structure from the Materials Project or the Crystallography Open Database and relaxing it with the learned potential PET-OMat"}, "ground_state": {"method": "r²SCAN", "program": "dft", "energy_above_hull_meV_per_atom": 21, "magnetic_order": "none"}, "notes_on_the_results": {"notes": ["No barrier is given for interstitial O, since the search in the learned potential failed to reach the saddle of a hop that may decide the barrier, and a second search, in PET-OMat, gave no sound path either. So DFT had no sound path to calculate. The search ran in the learned potential PET-MAD, in a supercell of 80 atoms that repeats every 9.9 Å, with the crystal's lattice held. The interstitial and its saddles were then relaxed again in a cell of 320 atoms (14.4 Å), whose energies are given. The potential has no notion of charge. The interstitial can rest in several forms. Form A is at (0.07, 0.27, 0.02), with 2 Ga at 1.93 to 2.03 Å and 1 O at 1.47 Å. Form B, which is 0.08 eV higher, is at (0.40, 0.27, 0.11), with 2 Ga at 1.90 to 2.04 Å and 1 O at 1.46 Å. Form C, which is 0.22 eV higher, is at (0.09, 0.59, 0.13), with 1 Al at 1.75 Å, 1 Ga at 2.05 Å and 1 O at 1.43 Å. Form D, which is 0.17 eV higher, is at (0.66, 0.01, 0.15), with 2 Ga at 1.85 to 1.92 Å and 1 O at 1.39 Å. Energies are counted from the interstitial's lowest form. The interstitial's lowest hops are one from form B to form C, in which 2 atoms move together, by 0.85 and 0.76 Å, with its saddle at 0.31 eV; one from form B to form D, of 0.76 Å, at 0.34 eV; one from form A to form C, in which 2 atoms move together, by 2.63 and 0.77 Å, at 0.95 eV; one from form A to form B, in which 2 atoms move together, by 2.43 and 0.77 Å, at 0.98 eV; one from form B to form D, in which 2 atoms move together, by 2.91 and 0.76 Å, at 1.00 eV. Of 40 candidate hops, 17 were followed to a saddle. As the potential relaxes them, without DFT, the hops that it followed to a saddle cross the crystal in the ab plane at 1.16 eV, which is at best an upper limit. That figure doesn't count as a value. Halfway along, and roughly relaxed by the potential in the smaller cell, 4 hops whose saddles weren't reached lie at 0.12 eV, 0.29 eV, 0.46 eV and 0.52 eV. The search broke down there, so that is no result. Their bands had their highest images at 32.37 eV, 24.96 eV, 37.17 eV and 12.25 eV when given up, which is no result either. The search was then repeated with PET-OMat as the potential. As the potential relaxes them, without DFT, the hops that it followed to a saddle cross the crystal in the ab plane at 0.96 eV, which is at best an upper limit. That figure doesn't count as a value. Halfway along, and roughly relaxed by the potential in the smaller cell, 2 hops whose saddles weren't reached lie at 0.43 eV and 0.65 eV. The search broke down there, so that is no result. Every barrier, place, length and energy here, but the perfect crystal's, comes from structures that the learned potential relaxed and DFT didn't. Fixed settings of the search for hops, unless a run says otherwise: BFGS relaxes the defect's forms to 0.015 eV/Å or for 150 steps, whichever comes first. Each hop is first relaxed halfway along, in up to 5 of the roomiest ways past the atoms in between. Only hops that may bear on a barrier, and a few more, get a band, by one of those ways. Another way gets one only if its middle lies below that band's top, so a lower way can be missed. A band starts with 5 to 9 images between its ends, and has springs of 1 eV/Å² and the improved tangent. FIRE moves it to 0.3 eV/Å or for 25 steps, and then, with its top image climbing and looser limits for the others, to 0.04 eV/Å or for 80 steps. A band that passes a resting place is split there. A top image that hasn't settled is then moved on its own, by BFGS. A hop is given up if its ends relax to other places, if over 0.12 eV/Å is left on its top image, or if an atom jumps over 2.2 Å between images. In a larger cell BFGS relaxes each form and saddle to 0.01 eV/Å or for 110 steps, with a saddle kept from moving along its band. Any band still running 120 minutes into the search is stopped, and so is any relaxation at 180 minutes. Within one search, any second potential only recalculates the energies, with no atom moved, and its figures aren't given here."]}, "run_times": {"this_calculation": ["The learned potential PET-MAD, relaxations and nudged elastic bands for an interstitial's hops, then single points of the smaller cell in PET-OMat (81 atoms, at least 17 paths, minima and saddles relaxed again with 321 atoms): 2.1 h on 16 vCPUs (AMD EPYC).", "The learned potential PET-OMat, relaxations and nudged elastic bands for an interstitial's hops, then single points of the smaller cell in PET-MAD (81 atoms, at least 25 paths, minima and saddles relaxed again with 321 atoms): 92 min on 16 vCPUs (Intel Xeon).", "Together these used 58 vCPU-hours."]}}